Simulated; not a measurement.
{"formula": "AgSeS5", "space_group": "P-1", "property": "electric field gradients and quadrupole couplings", "method": {"name": "r²SCAN+rVV10", "program": "dft", "known_error": "In our tests on 74 crystals, 83 quadrupole couplings of various elements lay typically 10% from the measured ones, and within 25% four times in five, though small ones can be far off."}, "notes": ["The gradients are for atoms at rest. Vzz is the tensor's principal value of largest size. A coupling is the size of eQVzz/h, for the isotope's tabulated quadrupole moment Q (Stone, IAEA, INDC(NDS)-0833, 2021). A site's number counts its element's sites in the structure's order.", "The remaining notes are on the crystal's structure and ground state.", "r²SCAN+rVV10 puts Cu's and Ag's filled d levels too high, so such a compound's gap is typically 0.6 to 1.1 eV too narrow, and can close."], "caution": "Some of these results are doubtful; see the notes after them.", "values": {"sites": {"Ag1": {"Vzz_1e21_V_per_m2": -5.01, "asymmetry": 0.98}, "Ag2": {"Vzz_1e21_V_per_m2": -12.6, "asymmetry": 0.54}, "Se": {"Vzz_1e21_V_per_m2": 43.8, "asymmetry": 0.95}, "S1": {"Vzz_1e21_V_per_m2": -26.9, "asymmetry": 0.52, "Vzz_axis": "at 89° to its shortest bond (to S)", "isotope": "33S", "quadrupole_coupling_size_MHz": 45.1, "highest_NQR_line_MHz": 23.5}, "S2": {"Vzz_1e21_V_per_m2": -26.5, "asymmetry": 0.58, "Vzz_axis": "at 90° to its shortest bond (to S)", "isotope": "33S", "quadrupole_coupling_size_MHz": 44.5, "highest_NQR_line_MHz": 23.5}, "S3": {"Vzz_1e21_V_per_m2": 22.0, "asymmetry": 0.9, "Vzz_axis": "towards a neighbouring S", "isotope": "33S", "quadrupole_coupling_size_MHz": 36.9, "highest_NQR_line_MHz": 20.8}, "S4": {"Vzz_1e21_V_per_m2": -25.5, "asymmetry": 0.52, "Vzz_axis": "at 89° to its shortest bond (to S)", "isotope": "33S", "quadrupole_coupling_size_MHz": 42.8, "highest_NQR_line_MHz": 22.3}, "S5": {"Vzz_1e21_V_per_m2": -21.8, "asymmetry": 0.66, "Vzz_axis": "at 86° to its shortest bond (to S)", "isotope": "33S", "quadrupole_coupling_size_MHz": 36.5, "highest_NQR_line_MHz": 19.6}}}, "structure": {"cell": {"a": 5.549, "b": 7.191, "c": 10.143, "alpha": 113.85, "beta": 99.77, "gamma": 94.29}, "sites": [["Ag", "1a", 0, 0, 0], ["Ag", "1e", 0.5, 0.5, 0], ["Se", "2i", 0.0684, 0.2748, 0.9052], ["S", "2i", 0.0965, 0.0769, 0.673], ["S", "2i", 0.2879, 0.4654, 0.6116], ["S", "2i", 0.3899, 0.0714, 0.1763], ["S", "2i", 0.4048, 0.2236, 0.6512], ["S", "2i", 0.3462, 0.714, 0.818]], "relaxed_in": "r²SCAN+rVV10", "starting_structure": "a calculated one from the Alexandria database"}, "ground_state": {"method": "r²SCAN+rVV10", "program": "dft", "energy_above_hull_meV_per_atom": 120, "magnetic_order": "none"}, "notes_on_the_results": {"notes": ["By Löwdin's projections, S1's p orbital along the axis of Vzz holds 1.82 electrons, and the two across it 1.15 each on average; S2's p orbital along the axis of Vzz holds 1.83 electrons, and the two across it 1.14 each on average; S4's p orbital along the axis of Vzz holds 1.81 electrons, and the two across it 1.13 each on average. These counts move charge from anions to cations, so they compare only between sites with like neighbours, and to about 0.03 electron. In our tests such counts followed large changes of a gradient, but not always those of about 10%.", "Where the asymmetry is near 1, Vzz's sign and axis say little.", "The remaining notes are on the crystal's structure and ground state.", "The crystal's relaxation moved far from the starting structure."]}, "run_times": {"this_property": ["r²SCAN+rVV10 single point with electric field gradients (14 atoms, 140 k-points): 16 s on 16 vCPUs (AMD EPYC).", "r²SCAN+rVV10 single point (14 atoms, 140 k-points): 18 s on 16 vCPUs (AMD EPYC).", "Together these used 9.1 vCPU-minutes."]}}